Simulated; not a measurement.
{"formula": "CaCo3(CO3)4", "space_group": "P1", "property": "phonon spectrum", "method": {"name": "harmonic phonons by finite displacements in r²SCAN+U", "program": "Our DFT code for the forces and phonopy 4.13 for the interpolation, with our own scripts for the force constants and sums", "known_error": "In our tests of r²SCAN, 11 of 136 crystals with a measured structure had an imaginary mode, and in 7 crystals whose lowest mode was at 20i to 73i cm⁻¹, VASP's lay within 9 cm⁻¹ of it."}, "notes": ["The LO–TO splitting is from Born charges and ε∞ found by perturbation theory in our DFT code with PBEsol+U, on the crystal as relaxed in PBEsol+U, with a U of 3.32 eV on Co, so the longitudinal modes and the highest frequency are less sure than the rest.", "The optical frequencies at Γ are without the shift of the longitudinal modes.", "The zone's boundary is listed only where a wave doubles the cell.", "A negative frequency is an imaginary one.", "Wavevectors q are in the reciprocal axes of the conventional cell.", "The remaining notes are on the crystal's structure and ground state.", "In our tests on oxides, the gap in r²SCAN with a U missed measured ones by 0.5 eV on average, and was about as often too wide as too narrow.", "r²SCAN+U can choose the wrong magnetic order, or give one to a crystal that really has none.", "With a U, an order of the d orbitals can distort a crystal far more than it really does."], "caution": "Some of these results are doubtful; see the notes after them.", "values": {"has_imaginary_modes": true, "most_imaginary_frequency_cm-1": -29, "most_imaginary_at": "q = (−2/3, 1/3, 1/3)", "highest_frequency_cm-1": 1598, "optical_frequencies_at_gamma_cm-1": [48, 97, 106, 122, 124, 133, 143, 159, 162, 165, 178, 195, 198, 202, 209, 214, 220, 230, 252, 258, 260, 285, 298, 306, 310, 327, 334, 342, 342, 346, 360, 362, 389, 690, 691, 707, 710, 711, 722, 738, 746, 838, 851, 853, 860, 1103, 1108, 1110, 1120, 1413, 1413, 1428, 1439, 1446, 1463, 1490, 1491], "highest_longitudinal_frequency_at_gamma_cm-1": 1590, "frequencies_at_zone_boundary_cm-1": {"q = (1/2, 1/2, 0)": [-5, 73, 110, 112, 126, 134, 141, 160, 162, 169, 181, 186, 186, 193, 200, 204, 217, 220, 226, 236, 236, 249, 255, 263, 270, 271, 295, 300, 317, 325, 328, 337, 350, 355, 366, 393, 695, 698, 704, 706, 711, 729, 736, 745, 839, 852, 854, 861, 1106, 1111, 1113, 1117, 1388, 1396, 1416, 1452, 1456, 1492, 1501, 1598], "q = (1/2, 0, 1/2)": [15, 78, 110, 114, 128, 140, 142, 160, 164, 170, 180, 183, 185, 192, 202, 203, 217, 220, 225, 232, 236, 249, 252, 262, 274, 276, 294, 300, 316, 320, 327, 337, 351, 358, 363, 394, 696, 698, 705, 706, 712, 729, 737, 745, 840, 851, 855, 860, 1106, 1110, 1112, 1117, 1387, 1396, 1419, 1453, 1457, 1491, 1504, 1594], "q = (0, 1/2, 1/2)": [17, 81, 110, 116, 129, 140, 145, 162, 163, 170, 179, 180, 186, 193, 200, 203, 215, 222, 223, 230, 233, 250, 254, 267, 274, 277, 292, 300, 313, 318, 330, 335, 348, 358, 365, 394, 697, 697, 703, 707, 712, 730, 738, 746, 840, 851, 855, 860, 1106, 1110, 1111, 1117, 1386, 1394, 1422, 1454, 1457, 1492, 1505, 1590], "q = (0, 0, 1/2)": [51, 80, 95, 103, 104, 122, 135, 154, 159, 165, 169, 169, 178, 188, 195, 198, 203, 217, 220, 229, 232, 245, 258, 262, 276, 289, 299, 306, 311, 326, 337, 348, 352, 362, 377, 386, 693, 701, 702, 707, 711, 730, 734, 747, 845, 849, 855, 861, 1103, 1109, 1114, 1116, 1415, 1420, 1430, 1449, 1456, 1476, 1498, 1542], "q = (0, 1/2, 0)": [53, 80, 96, 100, 103, 117, 133, 154, 158, 162, 169, 172, 179, 190, 195, 199, 202, 219, 220, 226, 231, 243, 254, 265, 276, 292, 297, 307, 308, 331, 336, 348, 351, 363, 379, 386, 693, 699, 702, 706, 712, 728, 737, 746, 845, 848, 855, 861, 1103, 1110, 1114, 1117, 1415, 1420, 1427, 1448, 1454, 1477, 1498, 1543], "q = (1/2, 0, 0)": [56, 81, 95, 100, 102, 115, 130, 154, 157, 162, 172, 172, 179, 192, 199, 201, 203, 214, 219, 229, 230, 240, 251, 267, 278, 292, 296, 302, 313, 334, 337, 348, 352, 359, 380, 388, 693, 699, 702, 705, 713, 726, 739, 744, 845, 848, 855, 861, 1104, 1110, 1113, 1118, 1415, 1423, 1425, 1445, 1450, 1479, 1497, 1545], "q = (1/2, 1/2, 1/2)": [92, 93, 126, 131, 136, 137, 140, 146, 159, 162, 169, 184, 187, 188, 207, 208, 217, 226, 229, 246, 251, 257, 260, 266, 277, 281, 281, 307, 310, 317, 320, 328, 333, 374, 376, 381, 694, 695, 700, 714, 715, 728, 738, 747, 842, 846, 855, 860, 1106, 1111, 1112, 1118, 1379, 1385, 1391, 1437, 1441, 1542, 1549, 1554]}, "dispersion_cm-1": {"(ζ, 0, 0)": {"ζ = 0": [0, 0, 0, 55, 97, 106, 122, 125, 134, 146, 161, 165, 168, 179, 196, 198, 203, 209, 213, 221, 241, 252, 260, 262, 288, 299, 307, 317, 329, 339, 342, 344, 357, 361, 389, 394, 690, 691, 707, 710, 711, 722, 738, 746, 843, 851, 853, 861, 1103, 1108, 1110, 1120, 1413, 1428, 1434, 1445, 1455, 1467, 1491, 1532], "ζ = 1/4*": [34, 52, 74, 95, 104, 112, 120, 144, 145, 153, 160, 168, 172, 178, 189, 196, 209, 213, 216, 231, 237, 244, 256, 263, 284, 293, 307, 310, 319, 336, 341, 347, 352, 362, 385, 391, 692, 694, 705, 708, 712, 724, 738, 745, 844, 849, 854, 861, 1103, 1108, 1111, 1119, 1413, 1422, 1435, 1442, 1454, 1473, 1493, 1539], "ζ = 1/2": [56, 81, 95, 100, 102, 115, 130, 154, 157, 162, 172, 172, 179, 192, 199, 201, 203, 214, 219, 229, 230, 240, 251, 267, 278, 292, 296, 302, 313, 334, 337, 348, 352, 359, 380, 388, 693, 699, 702, 705, 713, 726, 739, 744, 845, 848, 855, 861, 1104, 1110, 1113, 1118, 1415, 1423, 1425, 1445, 1450, 1479, 1497, 1545]}, "(0, ζ, 0)": {"ζ = 0": [0, 0, 0, 56, 98, 106, 122, 124, 133, 146, 161, 164, 168, 179, 196, 198, 202, 209, 215, 223, 240, 252, 258, 265, 288, 299, 306, 315, 329, 336, 341, 346, 359, 362, 389, 395, 690, 691, 707, 710, 711, 722, 739, 746, 842, 852, 853, 861, 1103, 1108, 1110, 1120, 1413, 1428, 1436, 1445, 1455, 1467, 1490, 1532], "ζ = 1/24*": [-1, 10, 18, 57, 98, 107, 123, 125, 134, 146, 161, 164, 168, 179, 195, 199, 202, 209, 216, 223, 240, 252, 258, 265, 287, 299, 306, 315, 328, 336, 341, 346, 358, 363, 388, 395, 690, 691, 707, 710, 711, 722, 738, 746, 842, 851, 853, 861, 1103, 1108, 1110, 1120, 1413, 1428, 1436, 1445, 1455, 1467, 1490, 1532], "ζ = 1/4*": [32, 53, 74, 99, 104, 113, 121, 141, 146, 153, 159, 166, 172, 178, 189, 194, 208, 212, 220, 232, 237, 246, 258, 261, 282, 294, 306, 310, 318, 334, 341, 347, 353, 365, 384, 390, 691, 694, 704, 709, 711, 725, 738, 746, 843, 850, 854, 861, 1103, 1109, 1111, 1119, 1412, 1424, 1434, 1445, 1455, 1473, 1493, 1538], "ζ = 1/2": [53, 80, 96, 100, 103, 117, 133, 154, 158, 162, 169, 172, 179, 190, 195, 199, 202, 219, 220, 226, 231, 243, 254, 265, 276, 292, 297, 307, 308, 331, 336, 348, 351, 363, 379, 386, 693, 699, 702, 706, 712, 728, 737, 746, 845, 848, 855, 861, 1103, 1110, 1114, 1117, 1415, 1420, 1427, 1448, 1454, 1477, 1498, 1543]}, "(0, 0, ζ)": {"ζ = 0": [0, 0, 0, 56, 99, 106, 122, 124, 134, 144, 159, 165, 168, 178, 195, 200, 202, 209, 216, 229, 239, 252, 259, 265, 286, 299, 306, 314, 328, 336, 342, 345, 358, 362, 389, 396, 690, 691, 707, 710, 711, 723, 739, 746, 842, 851, 854, 861, 1103, 1107, 1110, 1120, 1413, 1428, 1439, 1445, 1454, 1467, 1490, 1532], "ζ = 1/4*": [31, 52, 73, 103, 105, 116, 122, 138, 148, 152, 158, 164, 173, 177, 189, 195, 208, 212, 221, 234, 239, 248, 257, 260, 281, 295, 305, 309, 322, 330, 342, 345, 354, 364, 384, 390, 691, 695, 705, 710, 711, 726, 737, 747, 843, 850, 855, 861, 1103, 1109, 1111, 1119, 1412, 1425, 1434, 1447, 1456, 1472, 1493, 1537], "ζ = 1/2": [51, 80, 95, 103, 104, 122, 135, 154, 159, 165, 169, 169, 178, 188, 195, 198, 203, 217, 220, 229, 232, 245, 258, 262, 276, 289, 299, 306, 311, 326, 337, 348, 352, 362, 377, 386, 693, 701, 702, 707, 711, 730, 734, 747, 845, 849, 855, 861, 1103, 1109, 1114, 1116, 1415, 1420, 1430, 1449, 1456, 1476, 1498, 1542]}}, "density_of_states": {"bin_width_cm-1": 100, "percent_of_modes": [4, 21, 20, 15, 0, 0, 3, 10, 7, 0, 0, 7, 0, 2, 8, 3], "percent_imaginary": 0.1}, "mean_frequency_cm-1": null, "zero_point_energy_meV_per_atom": null, "vibrational_entropy_J_per_K_mol_atoms": null, "isochoric_heat_capacity_J_per_K_mol_atoms": null}, "structure": {"cell": {"a": 6.097, "b": 6.099, "c": 6.099, "alpha": 102.13, "beta": 102.98, "gamma": 103.73}, "sites": [["Ca", "1a", 0, 0, 0], ["Co", "1a", 0.4586, 0.0072, 0.5389], ["Co", "1a", 0.5341, 0.4643, 0.9921], ["Co", "1a", 0.993, 0.5451, 0.4528], ["C", "1a", 0.0398, 0.5043, 0.9533], ["C", "1a", 0.4959, 0.5068, 0.4949], ["C", "1a", 0.4958, 0.9615, 0.0381], ["C", "1a", 0.9527, 0.0473, 0.4951], ["O", "1a", 0.0276, 0.6263, 0.8061], ["O", "1a", 0.0863, 0.912, 0.4891], ["O", "1a", 0.1827, 0.3816, 0.9748], ["O", "1a", 0.3616, 0.64, 0.4964], ["O", "1a", 0.3785, 0.9779, 0.1873], ["O", "1a", 0.4901, 0.0962, 0.9011], ["O", "1a", 0.4976, 0.3708, 0.6302], ["O", "1a", 0.6169, 0.8173, 0.0183], ["O", "1a", 0.6291, 0.5092, 0.3589], ["O", "1a", 0.8118, 0.0292, 0.622], ["O", "1a", 0.9027, 0.5081, 0.0864], ["O", "1a", 0.9663, 0.1936, 0.3721]], "relaxed_in": "r²SCAN+U (U = 2.3 eV on Co)", "starting_structure": "a calculated one from the Alexandria database"}, "ground_state": {"method": "r²SCAN+U", "program": "our DFT code", "energy_above_hull_meV_per_atom": 23, "magnetic_order": "antiferromagnetic", "kind_of_order_is_decided_in_this_method": false}, "notes_on_the_results": {"notes": ["The force constants are from frozen waves at 8 distinct wavevectors, on a superlattice that is at least 12 Å across. One more wave was calculated, where the interpolation was imaginary.", "There are imaginary modes at 2 of the 9 wavevectors that were calculated. The lowest calculated mode is 29i cm⁻¹ at q = (−2/3, 1/3, 1/3). It has 78% of its kinetic energy on O and 15% on Co. O moves furthest. So the crystal would distort at 0 K, unless zero-point motion prevents it. Heat can make such a structure stable, which harmonic phonons can't show.", "The sums over the modes don't count as values, since they need every mode to be real. With every imaginary mode taken as a real one of the same size, the sums over the zone give a mean frequency of 557 cm⁻¹, a zero-point energy of 103.5 meV per atom, and at 298 K an entropy of 16.7 and a heat capacity of 15.6 J/(K·mol of atoms). The lowest gap in the spectrum runs from 398 to 687 cm⁻¹.", "The forces are those of its calculated antiferromagnetic order at 0 K.", "Its d or f orbitals are ordered, and how its modes split depends on which of their states the search found.", "The dispersion's lines are in the reciprocal axes of the conventional cell, and run from Γ up to the wave that doubles the primitive cell. A point with * is interpolated, which is least sure for the lowest branches, and can make a real mode imaginary. At ζ = 0 the longitudinal modes have their shift for that direction. Here the interpolation may well make the lowest modes too soft.", "The remaining notes are on the crystal's structure and ground state.", "The crystal's relaxation began in space group R32 with 20 atoms in the primitive cell, and didn't keep that symmetry.", "The magnetic order is undecided, since the lowest states are too close to rank with confidence.", "The gap depends on the order: in r²SCAN+U and on the same k-points, another state, with a net moment of 3.0 μB per formula unit, has a gap that is 0.16 eV narrower."]}, "run_times": {"this_property": ["Our DFT code, r²SCAN+U single point, 662 runs (spin-polarised): from 33 s (40 atoms, 32 k-points) to 3.5 min (120 atoms, 12 k-points) on 16 vCPUs, summing to 18 h.", "Our DFT code, PBEsol+U single point, 2 runs (40 atoms, 24 k-points, spin-polarised): 24 to 33 s each on 16 vCPUs (AMD EPYC).", "Our DFT code, PBEsol+U search for the lowest filling of the orbitals (40 atoms, 9 k-points, spin-polarised, light settings): 4.8 min on 4 vCPUs (AMD EPYC).", "Our DFT code, PBEsol+U relaxation, 2 runs (40 atoms, spin-polarised): 58 s (24 k-points, 7 steps) and 74 s (108 k-points, 2 steps) on 16 vCPUs (AMD EPYC).", "Our DFT code, PBEsol+U single point with band energies, 2 runs (40 atoms, 108 k-points, spin-polarised): 86 s (bands at 48 k-points) and 2.2 min (bands at 107 k-points) on 16 vCPUs (AMD EPYC).", "Our DFT code, PBEsol+U DFPT permittivity and Born charges with their ground state (40 atoms, 40 k-points, spin-polarised): 26 min on 16 vCPUs (AMD EPYC).", "phonopy, phonon spectrum and thermal properties from given force constants (20 atoms): 10 s on 4 vCPUs (AMD EPYC).", "phonopy, phonon density of states from given force constants (20 atoms): 5 s on 4 vCPUs (AMD EPYC).", "phonopy, phonon dispersion from given force constants (20 atoms): 2 s on 4 vCPUs (AMD EPYC).", "Together these used 291 vCPU-hours."]}}